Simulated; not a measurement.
{"material": "amorphous SiO₂/largely crystalline HfO₂ with an oxide layer of 75% Y and 25% Mg", "family": "dipole layers between amorphous silica and largely crystalline hafnia", "design": {"dopant": "Mg", "codopant": "Y", "share": 75}, "added_cations_1e14_per_cm2": {"Mg": 1.81, "Y": 5.44}, "method": "Learned potentials made this structure. NEP89 quenched the two films, and PET-MAD relaxed them, and then, with every mass set to 25 u, melted the middle of the stack at 5000 K, held it at 3200 K for 4.5 ps, cooled it to 1400 K in 9 ps and then to 100 K, and relaxed it. r²SCAN at 500 eV (PAW, Γ point, dipole correction) then relaxed it for up to 12 steps, towards 0.12 eV/Å. Atoms tagged 0 stayed where the potentials put them, and those tagged 2 moved as one body. The undoped stacks' and crystalline oxides' values were calculated beforehand in the DFT code, with the same PAW files. A threshold shift is the vacuum step of a blank, which is the same stack with a layer of HfO₂, less this stack's.", "check_against_measurements": "This method missed its check: for six elements, differences between mean shifts were 0.32 V off, where 0.25 was allowed and predicting no change gives 0.44. That supports a large change's direction, and not its size. The other quantities are unchecked. Measured with Y alone, in other stacks: −0.14 V for 0.1 nm of its oxide, and −0.22 V for 0.7 nm (Zheng et al., IEEE Transactions on Electron Devices, 2022).", "limits": "There is no silicon channel, gate metal or fixed charge, and the layer was put at the interface by hand. The potentials have no explicit long-range electrostatics. PET-MAD's energies favour large dipoles more than r²SCAN's do, so it probably exaggerates differences between layers. The slab's free faces can set its gap. The melt's height is fixed by an assumed volume for each oxide, which the added thickness mostly repeats.", "note": "This is one small glass. Its step scatters from glass to glass by 0.6 to 1.2 V, depending on the layer, so only the mean of many is a prediction. A state's shares are as the DFT code divides it among the atoms, and another division would give other shares.", "zero_of_the_shifts": "The blank only adds HfO₂ to HfO₂, which should shift nothing, yet its vacuum step lies 0.26 ± 0.05 V from that of the stack with no layer, for an unknown cause. So the zero of these shifts is unsure by about that much, and those from the blank were mostly more negative than the measured ones.", "threshold_shift_of_all_cells_V": {"mean": -0.417, "standard_error": 0.074, "cells": 127, "mean_from_the_stack_with_no_layer": -0.151}, "r2SCAN": {"vacuum_step_hafnia_less_silica_eV": -2.282, "slab_gap_eV": 3.898, "highest_filled_state_shares": {"O": 0.95, "Si": 0.03, "Hf": 0.0, "Y": 0.02, "Mg": 0.0}, "lowest_empty_state_shares": {"O": 0.47, "Si": 0.0, "Hf": 0.53, "Y": 0.0, "Mg": 0.0}, "threshold_shift_V": 0.505, "largest_force_left_eV_per_angstrom": 0.105, "dopants": {"Mg": {"effective_coordination_number": 4.23, "oxygen_bond_angstrom": 2.045, "share_of_its_oxygens_on_Si": 0.89, "share_of_its_oxygens_on_Hf": 0.22}, "Y": {"effective_coordination_number": 5.14, "oxygen_bond_angstrom": 2.266, "share_of_its_oxygens_on_Si": 0.57, "share_of_its_oxygens_on_Hf": 0.57}}, "Si_O_Si_bridges": 39, "oxygens_on_one_Si": 18, "O_O_bonds": 0}, "structure_from_the_learned_potentials": {"cell_angstrom": [10.5, 10.5, 30.0], "elements": "O O Si O Si Si Si O O O O Si O O O O O O O Si O Si O Si O Si Si O O Si O Si O O O O O Si O O Si O Si Si O O Si O O O O Si Si O O O Si O Si O O O O O O O O Si O Si Si O O O O O Hf O O Hf Hf Hf O O Hf O O O O O Hf O O Hf Hf Hf Hf O O O O O Hf O Hf O O O Hf O O O O O O O Hf Hf Hf Hf Hf O Hf Hf O O O O O O Hf O O Hf O O O Hf O O Hf O O O Y Y Y Y Mg O O O O O O O O Y O O Y Mg O", "tags": "1010111001001001011010101001001001000011101110100000010011100111011000101121211111112112222112121211112112212112222211111121211111112111122111111111111111111111111", "positions_angstrom": [[3.56, 1.48, 10.392], [4.858, 1.587, 7.961], [4.952, 6.786, 9.842], [4.294, 5.002, 7.039], [10.458, 2.973, 12.125], [2.932, 2.151, 11.74], [3.084, 9.47, 15.331], [9.667, 4.363, 6.444], [8.791, 8.791, 8.587], [1.408, 2.567, 11.549], [9.619, 6.216, 8.107], [8.195, 3.984, 7.065], [4.406, 5.814, 11.045], [8.882, 0.385, 5.493], [7.023, 5.058, 6.708], [9.585, 3.268, 10.831], [2.601, 3.229, 6.228], [2.826, 0.83, 12.739], [7.092, 2.727, 10.905], [2.325, 1.642, 6.329], [3.328, 7.886, 15.815], [7.65, 1.052, 6.338], [1.043, 9.37, 11.77], [9.894, 7.629, 8.844], [3.682, 9.078, 11.654], [5.708, 5.776, 7.296], [1.197, 8.036, 6.568], [6.927, 10.12, 17.052], [0.794, 8.129, 8.165], [0.125, 5.529, 7.013], [5.82, 8.009, 10.553], [8.999, 10.402, 8.593], [2.305, 1.253, 7.932], [5.906, 4.874, 13.126], [0.942, 1.291, 5.586], [7.701, 0.554, 7.89], [5.988, 5.991, 8.884], [3.509, 1.893, 8.839], [6.09, 10.169, 12.27], [8.933, 8.643, 12.314], [4.376, 4.974, 12.486], [0.524, 9.231, 5.715], [5.273, 8.844, 11.875], [2.453, 9.766, 12.445], [3.594, 5.838, 13.631], [8.339, 3.732, 8.661], [10.249, 5.705, 13.7], [3.242, 3.494, 8.848], [4.696, 9.592, 7.405], [5.389, 7.23, 6.635], [7.774, 2.646, 6.286], [4.857, 0.524, 6.703], [4.173, 8.086, 7.312], [7.894, 5.309, 10.771], [3.883, 7.493, 8.806], [3.593, 0.827, 5.72], [8.128, 3.803, 10.28], [4.376, 10.377, 15.107], [10.392, 8.199, 11.856], [1.544, 5.079, 7.673], [6.196, 0.616, 5.805], [0.186, 4.318, 12.993], [3.781, 3.447, 12.255], [10.2, 7.427, 10.43], [0.556, 6.672, 5.947], [9.09, 0.346, 10.112], [0.519, 7.016, 12.91], [10.387, 0.167, 6.073], [2.803, 8.039, 6.452], [2.924, 4.26, 7.443], [7.869, 9.014, 16.306], [10.269, 0.291, 7.683], [5.135, 2.829, 21.314], [8.496, 1.016, 21.625], [6.13, 4.56, 22.684], [5.45, 7.011, 17.336], [1.856, 6.307, 23.661], [5.089, 6.282, 21.272], [8.689, 5.948, 13.695], [1.547, 6.626, 19.827], [9.211, 1.519, 15.077], [5.304, 2.88, 19.169], [8.998, 4.867, 17.866], [8.503, 8.133, 21.664], [9.541, 1.058, 23.438], [3.648, 4.042, 19.774], [2.533, 9.799, 21.728], [6.129, 1.06, 22.691], [8.327, 2.808, 23.785], [3.185, 8.058, 23.622], [7.018, 6.313, 22.066], [9.182, 1.579, 17.428], [2.3, 6.151, 18.078], [1.856, 9.804, 23.664], [4.177, 8.0, 21.853], [7.019, 2.809, 22.066], [1.841, 2.847, 19.59], [8.325, 6.302, 23.781], [1.296, 8.651, 18.695], [5.955, 4.306, 18.083], [8.632, 3.373, 15.367], [3.346, 7.86, 19.946], [9.543, 4.559, 23.426], [2.099, 10.332, 16.239], [7.125, 5.752, 17.665], [3.181, 1.056, 23.612], [0.104, 2.8, 22.722], [7.524, 6.251, 19.791], [7.019, 9.81, 22.069], [8.575, 4.755, 21.735], [2.566, 6.282, 21.747], [8.324, 9.804, 23.791], [0.103, 6.306, 22.725], [0.103, 9.804, 22.734], [6.128, 8.06, 22.692], [0.816, 4.553, 24.498], [4.072, 4.576, 21.756], [4.164, 1.097, 21.89], [6.655, 3.57, 14.587], [9.346, 4.726, 19.845], [3.654, 7.535, 17.869], [6.795, 9.079, 19.901], [9.541, 8.058, 23.434], [8.565, 8.155, 19.528], [3.183, 4.56, 23.61], [9.253, 10.004, 19.182], [0.568, 2.047, 15.497], [4.97, 9.817, 21.351], [6.772, 5.309, 15.708], [4.93, 3.021, 15.198], [5.741, 10.301, 18.548], [1.223, 0.852, 19.15], [0.816, 1.058, 24.507], [8.683, 1.491, 19.376], [10.061, 6.784, 19.804], [4.878, 1.588, 17.699], [0.966, 4.716, 20.037], [1.855, 2.805, 23.659], [0.814, 8.053, 24.506], [6.57, 1.197, 19.641], [2.513, 9.941, 19.677], [3.6, 1.242, 19.919], [10.142, 2.808, 19.728], [2.588, 2.79, 21.793], [0.216, 10.344, 17.45], [7.918, 0.956, 11.723], [5.416, 6.794, 14.946], [0.092, 3.935, 16.522], [2.09, 6.884, 14.28], [7.251, 1.481, 14.162], [7.574, 3.273, 20.066], [9.706, 1.793, 13.003], [3.916, 9.546, 18.177], [6.924, 8.538, 15.088], [2.363, 9.007, 13.911], [8.227, 7.831, 17.422], [0.602, 5.706, 15.102], [3.363, 1.904, 16.171], [5.609, 7.741, 13.008], [1.985, 3.095, 17.618], [7.574, 6.834, 12.11], [6.152, 10.328, 14.317], [9.174, 9.874, 15.779]]}, "structure_after_r2SCAN": {"cell_angstrom": [10.5, 10.5, 30.0], "elements": "O O Si O Si Si Si O O O O Si O O O O O O O Si O Si O Si O Si Si O O Si O Si O O O O O Si O O Si O Si Si O O Si O O O O Si Si O O O Si O Si O O O O O O O O Si O Si Si O O O O O Hf O O Hf Hf Hf O O Hf O O O O O Hf O O Hf Hf Hf Hf O O O O O Hf O Hf O O O Hf O O O O O O O Hf Hf Hf Hf Hf O Hf Hf O O O O O O Hf O O Hf O O O Hf O O Hf O O O Y Y Y Y Mg O O O O O O O O Y O O Y Mg O", "tags": "1010111001001001011010101001001001000011101110100000010011100111011000101121211111112112222112121211112112212112222211111121211111112111122111111111111111111111111", "positions_angstrom": [[3.67, 1.504, 10.39], [4.858, 1.587, 7.961], [4.966, 6.811, 9.827], [4.294, 5.002, 7.039], [10.618, 3.102, 11.996], [3.014, 2.238, 11.687], [3.293, 9.609, 15.189], [9.667, 4.363, 6.444], [8.791, 8.791, 8.587], [1.521, 2.669, 11.336], [9.619, 6.216, 8.107], [8.195, 3.984, 7.065], [4.37, 5.885, 11.031], [8.882, 0.385, 5.493], [7.023, 5.058, 6.708], [9.694, 3.524, 10.776], [2.601, 3.229, 6.228], [2.811, 0.951, 12.714], [7.201, 2.98, 11.029], [2.325, 1.642, 6.329], [3.534, 8.043, 15.714], [7.65, 1.052, 6.338], [1.089, 9.445, 11.723], [9.894, 7.629, 8.844], [3.728, 9.257, 11.539], [5.708, 5.776, 7.296], [1.197, 8.036, 6.568], [7.147, 10.265, 16.801], [0.794, 8.129, 8.165], [0.125, 5.529, 7.013], [5.841, 8.042, 10.512], [8.999, 10.402, 8.593], [2.305, 1.253, 7.932], [5.987, 5.093, 13.03], [0.942, 1.291, 5.586], [7.701, 0.554, 7.89], [5.988, 5.991, 8.884], [3.509, 1.893, 8.839], [6.194, 10.273, 12.089], [9.02, 8.685, 12.343], [4.419, 5.066, 12.468], [0.524, 9.231, 5.715], [5.307, 8.974, 11.77], [2.495, 9.882, 12.373], [3.658, 5.897, 13.649], [8.339, 3.732, 8.661], [10.388, 5.726, 13.62], [3.242, 3.494, 8.848], [4.696, 9.592, 7.405], [5.389, 7.23, 6.635], [7.774, 2.646, 6.286], [4.857, 0.524, 6.703], [4.173, 8.086, 7.312], [7.957, 5.528, 10.642], [3.883, 7.493, 8.806], [3.593, 0.827, 5.72], [8.204, 4.0, 10.263], [4.592, 10.482, 14.901], [10.465, 8.253, 11.833], [1.544, 5.079, 7.673], [6.196, 0.616, 5.805], [0.463, 4.363, 12.951], [3.864, 3.514, 12.256], [10.236, 7.467, 10.426], [0.556, 6.672, 5.947], [9.125, 0.388, 10.093], [0.622, 7.081, 12.873], [10.387, 0.167, 6.073], [2.803, 8.039, 6.452], [2.924, 4.26, 7.443], [8.11, 9.129, 16.122], [10.269, 0.291, 7.683], [5.406, 3.086, 21.154], [8.775, 1.255, 21.462], [6.404, 4.825, 22.517], [5.7, 7.203, 17.19], [2.129, 6.571, 23.494], [5.361, 6.547, 21.109], [8.811, 5.839, 13.496], [1.81, 6.884, 19.682], [9.37, 1.59, 14.878], [5.539, 3.085, 19.017], [9.227, 5.05, 17.716], [8.783, 8.393, 21.495], [9.814, 1.322, 23.272], [3.908, 4.29, 19.621], [2.807, 10.086, 21.57], [6.402, 1.324, 22.524], [8.6, 3.072, 23.618], [3.459, 8.323, 23.455], [7.292, 6.577, 21.899], [9.385, 1.829, 17.299], [2.604, 6.385, 17.974], [2.129, 10.068, 23.497], [4.454, 8.268, 21.695], [7.293, 3.073, 21.899], [2.108, 3.101, 19.426], [8.598, 6.566, 23.614], [1.57, 8.91, 18.548], [6.202, 4.541, 17.994], [8.832, 3.456, 15.188], [3.606, 8.124, 19.814], [9.816, 4.823, 23.259], [2.397, 10.509, 16.145], [7.38, 5.952, 17.494], [3.455, 1.32, 23.445], [0.378, 3.064, 22.556], [7.794, 6.492, 19.646], [7.292, 10.074, 21.902], [8.851, 5.022, 21.578], [2.839, 6.533, 21.591], [8.598, 10.068, 23.625], [0.377, 6.57, 22.558], [0.376, 10.068, 22.567], [6.402, 8.324, 22.526], [1.089, 4.818, 24.332], [4.342, 4.84, 21.591], [4.428, 1.36, 21.727], [6.914, 3.75, 14.38], [9.616, 4.987, 19.684], [3.933, 7.773, 17.752], [7.07, 9.328, 19.739], [9.814, 8.323, 23.268], [8.836, 8.392, 19.36], [3.457, 4.824, 23.444], [9.52, 10.24, 19.009], [0.726, 2.011, 15.427], [5.238, 10.082, 21.179], [6.982, 5.439, 15.571], [5.227, 3.171, 15.034], [6.045, 10.529, 18.349], [1.479, 1.102, 19.006], [1.089, 1.323, 24.341], [8.959, 1.727, 19.244], [10.327, 7.032, 19.628], [5.162, 1.795, 17.525], [1.235, 4.972, 19.882], [2.128, 3.069, 23.492], [1.088, 8.317, 24.339], [6.855, 1.436, 19.457], [2.782, 10.202, 19.512], [3.866, 1.521, 19.748], [10.419, 3.07, 19.533], [2.853, 3.042, 21.63], [0.481, 10.64, 17.264], [7.971, 1.119, 11.661], [5.527, 6.88, 14.853], [0.234, 3.929, 16.442], [2.169, 6.986, 14.271], [7.433, 1.533, 13.989], [7.868, 3.506, 19.948], [9.88, 1.902, 12.852], [4.222, 9.781, 18.056], [7.192, 8.575, 14.917], [2.47, 9.115, 13.838], [8.475, 7.999, 17.277], [0.676, 5.776, 15.055], [3.646, 2.065, 16.003], [5.594, 7.952, 12.986], [2.26, 3.263, 17.44], [7.63, 6.956, 12.087], [6.359, 10.341, 14.148], [9.417, 10.008, 15.634]]}, "run_times": ["melt and quench of 2 cells with the learned potential PET-MAD, 64 runs (163 atoms): 2,088 to 6,359 s each on 4 vCPUs (AMD EPYC, Intel Xeon).", "r²SCAN relaxation, 127 runs (163 atoms): 118 to 863 s each on 16 vCPUs (AMD EPYC, Intel Xeon).", "HSE06 single point, 4 runs (163 atoms): 732 to 803 s each on 16 vCPUs (AMD EPYC, Intel Xeon)."]}